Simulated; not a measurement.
{"formula": "Zr6NiAs2", "space_group": "P-62m", "property": "surface energy and work function", "of": {"face": "(1 1 -2 0)", "terminations": ["2 Zr, with NiAs2 at 0.92 Å beneath it as cut", "Zr, with 2 Zr at 0.30 Å beneath it as cut"]}, "method": {"name": "r²SCAN on a slab", "program": "dft", "known_error": "In our r²SCAN tests, work functions were 0.2 eV too low on average and up to 0.7 (37 faces of 16 crystals), and five elements' mean surface energies within 21% of measurement; compounds' are untested."}, "notes": ["The slab has no spin, so any moment that Ni would take up at the face is left out.", "The surface stress is rough: in our test on one face of a metal, it went from 0.8 to 1.9 N/m with the mesh and the thickness.", "The cut breaks 21.3 Zr–Zr (3.12 to 3.25 Å), 17.0 Zr–As (2.87 to 2.89 Å) and 2.1 Zr–Ni (3.09 Å) bonds per nm², for the two new faces together.", "The slab's two sides differ, so its energy and stress are their means, and any pair of numbers is in the order of the terminations.", "The slab is bare and stoichiometric. A learned potential (PET-OMat) chose its cut and starting positions, from which r²SCAN relaxed it, with its middle held. A reconstruction may have been missed, and no other thickness was tried."], "structure": {"cell": {"a": 7.477, "c": 3.626}, "sites": [["Zr", "3f", 0.4131, 0, 0], ["Zr", "3g", 0.7528, 0, 0.5], ["Ni", "1a", 0, 0, 0], ["As", "2d", "1/3", "2/3", 0.5]], "relaxed_in": "r²SCAN", "starting_structure": "a calculated one from the Alexandria database", "slab": {"atoms": 27, "thickness_A": 11.2, "surface_cell": {"a": 3.63, "b": 12.95, "gamma": 90.0}}}, "values": {"mean_surface_energy_J_per_m2": 1.71, "work_function_eV": [3.12, 3.8], "mean_tensile_surface_stress_averaged_over_directions_N_per_m": 1.7, "outer_atoms_move_out_from_slab_middle_A": [{"Zr": -0.07}, {"Zr": 0.03}]}, "ground_state": {"method": "r²SCAN", "program": "dft", "energy_above_hull_meV_per_atom": 2, "magnetic_order": "none"}, "run_times": {"this_property": ["The learned potential PET-OMat, first guess at the structure, which DFT may not use (9 atoms): 7 s on 4 vCPUs (Intel Xeon).", "The learned potential PET-OMat, screening and relaxations of candidate slabs, 3 runs (at most 112 atoms): from 28 s (1 face) to 4.3 min (9 faces) on 16 vCPUs (AMD EPYC), summing to 5.6 min.", "r²SCAN relaxation in a fixed cell, 3 runs (cell with vacuum): from 19 s (27 atoms, 25 k-points, 6 steps) to 67 s (27 atoms, 30 k-points, 5 steps) on 16 vCPUs, summing to 1.9 min.", "r²SCAN single point, 3 runs (cell with vacuum): from 21 s (18 atoms, 120 k-points) to 1.7 min (27 atoms, 75 k-points) on 16 vCPUs, summing to 2.8 min.", "r²SCAN single point, 3 runs (9 atoms): from 52 s (1,152 k-points) to 3.3 min (1,350 k-points) on 4 vCPUs (Intel Xeon), summing to 7.4 min.", "Together these used 3.2 vCPU-hours.", "These runs were for 3 cuts of its faces together."]}}